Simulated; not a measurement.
{"formula": "LiZnN", "space_group": "F-43m", "property": "relaxed structure and ground state", "method": {"name": "LDA", "program": "dft", "in_general": "The crystal is relaxed with density functional theory in a plane-wave PAW code, using LDA, the local density approximation, with spin. DFT starts from a learned potential's guess (PET-MAD or PET-OMat) where that lies near the starting structure, and from the starting structure too where the guess goes far. A few collinear magnetic orders are tried wherever a moment survives, and the relaxation keeps the starting symmetry unless such an order lowers it. All this is at 0 K, for perfectly ordered crystals, without zero-point energy, spin–orbit coupling, a Hubbard U or long-range dispersion forces.", "caveats": ["Its PAW files were made for PBE, and in tests two programs' LDA formation energies typically differed by 0.01 eV per atom, and by 0.02 in oxides."]}, "values": {"volume_Å3_per_atom": 9.13, "density_g_per_cm3": 5.24, "formation_energy_eV_per_atom": -0.507, "band_gap_eV": 0.97, "least_direct_gap_eV": 0.97, "magnetic_order": "none"}, "structure": {"cell": {"a": 4.784}, "sites": [["Li", "4a", 0, 0, 0], ["Zn", "4b", 0.5, 0.5, 0.5], ["N", "4c", 0.25, 0.25, 0.25]], "relaxed_in": "LDA", "starting_structure": "a measured one from the Crystallography Open Database", "before_relaxation": {"space_group": "F-43m", "cell": {"a": 4.877}, "sites": [["Li", "4a", 0, 0, 0], ["Zn", "4b", 0.5, 0.5, 0.5], ["N", "4c", 0.25, 0.25, 0.25]]}}, "measured": ["Measured at an unlisted temperature: a = 4.877 Å (Juza and Hund, Naturwissenschaften 33, 121, 1946; COD 1528616). Cells that old were often given in kX units, and so may be 0.2% too short. The relaxed volume is 5.6% smaller."], "notes_on_the_results": {"notes": ["Relaxed LiZnN: space group F-43m, 3 atoms in the primitive cell, 9.13 Å³ per atom, 5.24 g/cm³", "Neighbours: Li has 4 N at 2.07 Å and 6 Zn at 2.39 Å [LiN₄ tetrahedron]. Zn has 4 N at 2.07 Å and 6 Li at 2.39 Å [ZnN₄ tetrahedron]. N has 4 Zn at 2.07 Å and 4 Li at 2.07 Å [NZn₄Li₄ cube]. The shortest Li–Li distance is 3.38 Å and Zn–Zn 3.38 Å.", "Formation energy: −0.507 eV per atom, from bcc Li (space group Im-3m), hcp Zn (space group P6_3/mmc) and N₂ molecules.", "Magnetism: no moments survive from a start with parallel spins.", "Band gap (LDA): 0.97 eV, direct, at Γ."]}, "run_times": {"this_calculation": ["LDA single point, 3 runs (3 atoms): from 3 s (11×11×11 k-mesh) to 4 s (12×12×12 k-mesh) on 4 vCPUs, summing to 11 s.", "LDA relaxation (3 atoms, 9×9×9 k-mesh, 6 steps): 4 s on 4 vCPUs (AMD EPYC).", "LDA single point with band energies, 2 runs (3 atoms, 9×9×9 k-mesh): 4 s (bands at 145 k-points) and 4 s (bands at 2 k-points) on 4 vCPUs.", "Together these used 92 vCPU-seconds."]}}